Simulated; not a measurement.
{"formula": "BaAg2GeSeS3", "space_group": "P1", "property": "surface energy and band edges", "of": {"face": "(-1 1 1)", "terminations": ["Se, with S at 0.10 Å beneath it as cut", "2 S, with BaAg2Ge at 1.33 Å beneath it as cut"]}, "method": {"name": "r²SCAN+rVV10 on a slab", "program": "dft"}, "notes": ["The cut breaks 5.5 Ag–S (2.72 to 2.82 Å), 5.5 Ba–S (3.28 to 3.30 Å), 1.8 Ag–Se (2.88 Å) and 1.8 Ba–Se (3.32 Å) bonds per nm², for the two new faces together.", "The slab's two sides differ, so its energy and stress are their means, and any pair of numbers is in the order of the terminations.", "The slab is bare and stoichiometric. A learned potential (PET-OMat) chose its cut.", "The remaining notes are on the crystal's structure and ground state.", "r²SCAN+rVV10 puts Cu's and Ag's filled d levels too high, so such a compound's gap is typically 0.6 to 1.1 eV too narrow, and can close."], "caution": "Some of these results are doubtful; see the notes after them.", "values": {"mean_surface_energy_J_per_m2": null, "ionisation_energy_eV": null, "electron_affinity_eV": null}, "structure": {"cell": {"a": 6.277, "b": 6.322, "c": 6.339, "alpha": 112.53, "beta": 114.52, "gamma": 100.87}, "sites": [["Ag", "1a", 0, 0, 0], ["Ag", "1a", 0.4023, 0.3737, 0.0019], ["Ba", "1a", 0.2057, 0.6828, 0.5144], ["Ge", "1a", 0.6871, 0.1674, 0.4903], ["Se", "1a", 0.0421, 0.5291, 0.8887], ["S", "1a", 0.3405, 0.1977, 0.4896], ["S", "1a", 0.669, 0.1493, 0.1257], ["S", "1a", 0.7282, 0.8301, 0.5014]], "relaxed_in": "r²SCAN+rVV10", "starting_structure": "a calculated one from the Open Quantum Materials Database", "slab": {"atoms": 40, "thickness_A": 17.6, "surface_cell": {"a": 6.82, "b": 8.03, "gamma": 90.1}}}, "ground_state": {"method": "r²SCAN+rVV10", "program": "dft", "energy_above_hull_meV_per_atom": 2, "magnetic_order": "none"}, "notes_on_the_results": {"notes": ["As cut, the slab has an electric field inside, from a polar cut or from charge that passes between its sides, and it wasn't relaxed. Another termination of this face needn't have one. Such a field tilts a slab's levels, and makes its energy depend on its thickness. So its figures are unreliable, and none is given as a value."], "on_the_method": {"known_error": "None applies, since it gives no value."}}, "run_times": {"this_property": ["The learned potential PET-OMat, first guess at the structure, which DFT may not use (8 atoms): 9 s on 4 vCPUs (AMD EPYC).", "The learned potential PET-OMat, screening and relaxations of candidate slabs, 5 runs (at most 128 atoms): from 63 s (1 face) to 3.8 min (13 faces) on 16 vCPUs (AMD EPYC), summing to 8.8 min.", "r²SCAN+rVV10 single point, 19 runs: from 10 s (8 atoms, 180 k-points) to 79 s (64 atoms, 15 k-points, cell with vacuum) on 16 vCPUs (AMD EPYC), summing to 11 min.", "r²SCAN+rVV10 relaxation in a fixed cell, 6 runs (cell with vacuum): from 39 s (24 atoms, 16 k-points, 6 steps) to 1.9 min (64 atoms, 12 k-points, 6 steps) on 16 vCPUs (AMD EPYC), summing to 7.0 min.", "r²SCAN+rVV10 single point with band energies, 3 runs (cell with vacuum): from 66 s (40 atoms, 20 k-points, bands at 20 k-points) to 2.5 min (64 atoms, 15 k-points, bands at 17 k-points) on 16 vCPUs (AMD EPYC), summing to 5.5 min.", "r²SCAN+rVV10 single point with band energies, 2 runs (8 atoms, bands at 1 k-point): 17 s (5×5×5 k-mesh) and 28 s (100 k-points) on 4 vCPUs.", "HSE06 single point with band energies (8 atoms, 100 k-points, bands at 2 k-points): 45 s on 16 vCPUs (AMD EPYC).", "HSE06 single point, 3 runs (cell with vacuum): from 70 s (24 atoms, 9 k-points) to 3.4 min (48 atoms, 6 k-points) on 16 vCPUs (AMD EPYC), summing to 6.0 min.", "Together these used 11 vCPU-hours.", "These runs were for 5 cuts of its faces together."]}}